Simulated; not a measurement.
{"formula": "FrTl2NbS4", "space_group": "I-42m", "property": "refractive index and optical absorption", "method": {"name": "r²SCAN+rVV10 by independent particles, moved to HSE06's gap, without excitons, local fields, phonons or spin–orbit coupling", "program": "dft", "known_error": "In our tests on 54 crystals with direct gaps over 1.2 eV, it missed the refractive index measured below the gap by 3% on average, while Abbe numbers were about a quarter too high, and absorption near the edge was often only half the measured."}, "notes": ["If p, d or f levels of Tl form a band edge, spin–orbit coupling mixes them, which can brighten a weak or forbidden transition, though not one that parity forbids, and can shrink the spread between polarisations.", "The onsets share the error of HSE06's gap. In our tests on 56 compounds of Tl, Pb or Bi, HSE06 without spin–orbit coupling missed the measured gap by 0.5 eV on average, and was usually too wide.", "Coordinates of k are in the reciprocal axes of the conventional cell.", "The remaining notes are on the crystal's structure and ground state.", "Nearly all the compounds of Fr from which the hull is built are copies of like elements' compounds, so a missing competing phase is likelier than usual.", "The gap in r²SCAN+rVV10 is typically 20 to 30% too narrow, by our tests.", "With spin–orbit coupling a gap in r²SCAN+rVV10 is usually too narrow, so it needn't be nearer the real one than the gap without."], "caution": "Some of these results are doubtful; see the notes after them.", "structure": {"cell": {"a": 7.702, "c": 8.455}, "sites": [["Fr", "2a", 0, 0, 0], ["Tl", "4c", 0, 0.5, 0], ["Nb", "2b", 0, 0, 0.5], ["S", "8i", 0.1753, 0.1753, 0.3514]], "relaxed_in": "r²SCAN+rVV10", "starting_structure": "a guess, made by putting other elements into another crystal's structure, with its cell estimated from like compounds, by learned potentials and a fit to DFT's volumes"}, "values": {"refractive_index_at_long_wavelengths": 2.4, "electronic_permittivity": 5.74, "refractive_index_at_589_nm": 2.57, "refractive_index_at_589_nm_by_polarisation": {"across c": 2.66, "along c": 2.38}, "birefringence_at_long_wavelengths": 0.222, "birefringence_at_589_nm": 0.286, "abbe_number": 10, "onset_of_direct_absorption_at_1_per_μm_eV": 3.29, "onset_above_band_gap_eV": 0.05, "onset_of_direct_absorption_at_10_per_μm_eV": 3.51, "direct_absorption_at_589_nm_per_μm": 0, "efficiency_of_an_ideal_solar_cell_0.5_μm_thick_by_direct_absorption_percent": 2.3}, "ground_state": {"method": "r²SCAN+rVV10", "program": "dft", "energy_above_hull_meV_per_atom": 24, "magnetic_order": "none"}, "notes_on_the_results": {"notes": ["Every transition is moved up by 0.52 eV, which makes the least direct gap 3.24 eV, as in HSE06. That is also its band gap.", "The transition across r²SCAN+rVV10's least direct gap, at the zone-boundary point k = (0.5, 0.5, 0), is weak: its Kane energy 2|p|²/m is 0.79 eV, as a mean over polarisations (1.2 across c and 0.00 along c). That is summed over the 2 transitions within about 0.03 eV of the lowest. The first transition at that point whose mean Kane energy is 1 eV or more lies 0.57 eV higher.", "Some polarisation reaches 1 per μm at 3.27 eV, and at 3.47 eV all of them do, a spread of 0.20 eV. By axis, it is first reached at 3.27 eV across c and 3.47 eV along c.", "Up to 10 eV, the mean ε₂, smoothed by 0.1 eV, has peaks of 10 at 4.1 eV, 8.6 at 4.9 eV, 7.5 at 6.3 eV and 3.0 at 8.6 eV.", "Spin–orbit coupling, which is left out, narrows the least direct gap by 0.13 eV, and may move the onsets by as much."]}, "run_times": {"this_property": ["HSE06 single point with band energies (8 atoms, 45 k-points, bands at 5 k-points): 18 s on 16 vCPUs (Intel Xeon).", "r²SCAN+rVV10 single point with independent-particle optics, 2 runs (8 atoms, 4×4×4 k-mesh): 36 s (1 k-point for the optics, 24 empty bands) and 4.0 min (50 empty bands, k·p interpolation between the k-points) on 4 vCPUs (Intel Xeon).", "Together these used 23 vCPU-minutes."]}}